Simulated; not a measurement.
{"formula": "Li2SrCoO4", "space_group": "I-42m", "property": "effective masses", "method": {"name": "r²SCAN+U without spin–orbit coupling or phonons, as the bare bands' conductivity masses, averaged over each edge's carriers at 300 K", "program": "The DFT code and BoltzTraP2 26.3.1"}, "notes": ["A carrier's mass is the harmonic mean over directions.", "The distance to the next band is the least at one k-point, among the states within 0.1 eV of the edge.", "A density-of-states mass is that of one band with both spins which would hold as many carriers.", "The moments are held in their order, which a real crystal may have lost at 300 K. Another order, even of nearly the same energy, can halve or double a heavy mass.", "These masses can depend strongly on the U, and with the same U two codes differed by a quarter in one of our tests. Real carriers in such a crystal may hop as small polarons, which are left out.", "Coordinates of k are in the reciprocal axes of the conventional cell.", "The remaining notes are on the crystal's structure and ground state.", "In our tests on oxides, the gap in r²SCAN with a U missed measured ones by 0.5 eV on average, and was about as often too wide as too narrow.", "r²SCAN+U can choose the wrong magnetic order, or give one to a crystal that really has none."], "caution": "Some of these results are doubtful; see the notes after them.", "values": {"electron_mass_mₑ": 3.5, "electron_masses_by_direction_mₑ": {"in the ab plane": 3.1, "along c": 4.8}, "electron_density_of_states_mass_mₑ": 2.2, "effective_density_of_conduction_states_at_300_K_per_cm3": 8e+19, "conduction_bottom_at": "zone-boundary point k = (0, 0, 1)", "distance_to_the_next_conduction_band_of_its_spin_eV": 0.07, "distance_to_the_conduction_bottom_of_the_other_spin_eV": 3.36, "hole_mass_mₑ": 5.0, "hole_density_of_states_mass_mₑ": 4.5, "effective_density_of_valence_states_at_300_K_per_cm3": 2.4e+20, "valence_top_at": "Γ", "distance_to_the_next_valence_band_of_its_spin_eV": 0.0, "distance_to_the_valence_top_of_the_other_spin_eV": 0.13}, "structure": {"cell": {"a": 5.287, "c": 6.725}, "sites": [["Li", "4d", 0, 0.5, 0.25], ["Sr", "2a", 0, 0, 0], ["Co", "2b", 0, 0, 0.5], ["O", "8i", 0.1958, 0.1958, 0.3442]], "relaxed_in": "r²SCAN+U (U = 2.3 eV on Co)", "starting_structure": "a calculated one from the Alexandria database"}, "ground_state": {"method": "r²SCAN+U", "program": "dft", "energy_above_hull_meV_per_atom": 38, "magnetic_order": "ferromagnetic"}, "notes_on_the_results": {"notes": ["Two bands of one spin meet at the valence top, to within 5 meV.", "HSE06 puts the valence top at zone-boundary point k = (0, 0, 1), so the holes' masses may differ from these."], "on_the_method": {"known_error": "We have no test on magnets or on bands as narrow as its electrons' and holes', whose masses depend strongly on the functional and the U, and whose real carriers often hop as small polarons."}}, "run_times": {"this_property": ["r²SCAN+U single point with band energies, 2 runs (8 atoms, 8×8×8 k-mesh, spin-polarised): 18 s (bands at 49 k-points) and 22 s (bands at 59 k-points) on 4 vCPUs (Intel Xeon).", "r²SCAN+U single point with band energies, 3 runs (8 atoms, 8×8×8 k-mesh, spin-polarised): from 8 s (bands at 290 k-points) to 23 s (bands at 320 k-points) on 16 vCPUs, summing to 52 s.", "BoltzTraP2, band interpolation and Boltzmann transport (8 atoms, 8 bands, 358 irreducible k-points): 9 s on 4 vCPUs (AMD EPYC).", "Together these used 17 vCPU-minutes."]}}